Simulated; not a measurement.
{"subject": "Segregation of B in place of Si to the coincidence interface of C54 TiSi2(001) with Si-terminated 3C-SiC(111)", "series": ["Guests in place of Si at the coincidence interface of C54 TiSi2(001) with Si-terminated 3C-SiC(111), in which the guest changes", "B in place of Si at the interfaces of TiSi2 (C54), in which the other material or the faces that meet changes"], "method": "Plane-wave PAW r²SCAN, at a cutoff of 390 eV, with no spin–orbit coupling, zero-point energy or entropy. The periodic cell has 119 sites and one guest for every 0.59 nm² of the interface, 8.2 Å from its images. Its size is fixed, and its second interface, whose atoms are held, is 14.9 Å away across the TiSi2. The learned potential PET-MAD proposed forms at the interface from 62 starts. r²SCAN relaxed 9 of those forms, mostly the likeliest to be lowest. The perfect crystal, in a cell of 96 sites, was searched likewise. Throughout, the perfect crystal included, the guest replaces one Si atom. It may prefer another sort of site, which isn't compared here. A guest beside a vacancy wasn't tried, and a large one may lie lower there. Nor was it tried on the sites of the SiC or inside that, where it may lie lower. Relaxations ran to 0.015 eV/Å, looser than the program's default, on 6 k-points with a Gaussian smearing of 0.25 eV. Each energy is a single point on 39 k-points, at a smearing of 0.15 eV, with a search for lower electronic states, extrapolated to no smearing. In those the program solves a few k-points and interpolates to the rest, which isn't its default, and the search's trials take a coarser mesh. The other cells' meshes are about as dense. The other methods are such single points on r²SCAN's lowest structures, scaled to their own volume of TiSi2: PBEsol (390 eV, lengths × 0.996) and RPBE (390 eV, lengths × 1.0114). Neighbours are an element's atoms up to 1.25 times as far as its nearest. A segregation energy is a form's energy less that of the guest's lowest form in the perfect crystal, so a negative one means that the interface binds it. Whether the guest would dissolve or precipitate isn't tested.", "known_errors": "In our tests on 6 cases at interfaces, twice the area moved the lowest segregation energy by 0.04 eV on average (8% of the mean size, and at most 0.11 eV), and the change in the work of separation by 0.07 eV on average (8% of the mean size, and at most 0.18 eV). Harder searches on other potentials found a form over 0.05 eV lower, in the bulk or at the interface, in none of 20 random cases, and on the faces in 4 of 20. None of those tests had a compound wire or SiO2. ", "lab_check": "Too few measurements could be compared to pass or fail our segregation energies at interfaces. Against the only one, a loosely measured enthalpy at Al's interface with Al₂O₃, r²SCAN bound the guest too weakly, by 57% of the measured size.", "clean_interface": {"method": "r²SCAN", "surface_cells_of_wire_and_partner": [3, 7], "angle_between_their_shortest_lattice_vectors_deg": 10.7, "wire_strain_percent": 0, "partner_principal_strains_percent": [1.6, 1.0], "wire_thickness_A": 14.9, "partner_thickness_A": 10.3, "wire_atoms_in_a_full_layer": 9, "wire_atoms_added_at_the_interface": 0, "wires_outer_layers": [{"atoms": 9, "spacing_from_the_partners_first_layer_A": 2.26}], "pairs_across_the_interface": {"Si-C": {"shortest_A": 3.11}, "Si-Si": {"shortest_A": 2.36, "within_2.66_A": {"pairs_per_nm2": 10.2, "mean_A": 2.51}}, "Ti-C": {"shortest_A": 2.49, "within_2.83_A": {"pairs_per_nm2": 3.4, "mean_A": 2.57}}, "Ti-Si": {"shortest_A": 2.61, "within_3.25_A": {"pairs_per_nm2": 15.3, "mean_A": 2.81}}}, "work_of_separation_J_m2": 2.83, "parted_face": "The faces keep the interface's own arrangement or number of atoms, so they aren't both perfect.", "work_of_adhesion_against_a_perfect_face_J_m2": 2.8, "work_of_parting_one_layer_within_the_wire_J_m2": 2.85, "found_by": "learned potentials' searches over translations and the number of the wire's formula units, with the lowest forms relaxed in r²SCAN. The orientation and termination were chosen, and the interface was kept sharp.", "antisites": "The clean interface already has Ti on a site of the crystal's Si (0.8 Å from the plane) and Si on a site of the crystal's Ti (1.4 Å from the plane). Sites here are named by their atoms in the clean cell. So a guest or vacancy in such an atom's place is really on the other sublattice, and its binding includes that antisite's removal, while the other element in its place restores the crystal's order."}, "in_the_perfect_crystal": [{"form": "in place of Si", "r²SCAN": {"site_without_the_guest": {"neighbours": "5 Si at a mean 2.66 Å and 5 Ti at a mean 2.67 Å", "Voronoi_volume_A3": 13.9}, "guest_to_neighbours_A": {"Si": [2.34, 2.34, 2.54, 2.75, 2.75], "Ti": [2.48, 2.48, 2.72, 2.72, 2.75]}, "guest_Voronoi_volume_A3": 12.8, "largest_move_of_the_host_A": 0.17, "guest_Bader_charge_e": -0.91}}], "at_the_interface": [{"form": "in place of Si, 0.9 Å from the plane", "such_places_per_nm2": 1.7, "r²SCAN": {"site_without_the_guest": {"neighbours": "5 Si at a mean 2.68 Å, 4 Ti at a mean 2.62 Å and 2 C at a mean 3.43 Å", "Voronoi_volume_A3": 14.5}, "guest_off_that_site_A": 0.95, "guest_to_neighbours_A": {"Si": [2.01, 2.03], "Ti": [2.15, 2.19, 2.29]}, "guest_Voronoi_volume_A3": 12.2, "largest_move_of_the_host_A": 0.91, "guest_Bader_charge_e": -1.98, "segregation_energy_eV": -1.2}}, {"form": "in place of Si, 0.8 Å from the plane", "such_places_per_nm2": 1.7, "r²SCAN": {"site_without_the_guest": {"neighbours": "4 Si at a mean 2.54 Å, 3 Ti at a mean 2.62 Å and 3 C at a mean 3.47 Å", "Voronoi_volume_A3": 14.8}, "guest_off_that_site_A": 1.26, "guest_to_neighbours_A": {"Si": [2.04, 2.04, 2.06], "Ti": [2.27, 2.36]}, "guest_Voronoi_volume_A3": 12.5, "largest_move_of_the_host_A": 0.38, "guest_Bader_charge_e": -1.94, "segregation_energy_eV": -1.16}}, {"form": "in place of Si, 1.0 Å from the plane (the roomiest site)", "such_places_per_nm2": 1.7, "r²SCAN": {"site_without_the_guest": {"neighbours": "6 Si at a mean 2.65 Å, 2 Ti at a mean 2.67 Å and 3 C at a mean 3.68 Å", "Voronoi_volume_A3": 15.4}, "guest_off_that_site_A": 1.19, "guest_to_neighbours_A": {"Si": [2.08, 2.1, 2.11, 2.12], "Ti": [2.29]}, "guest_Voronoi_volume_A3": 12.8, "largest_move_of_the_host_A": 0.37, "guest_Bader_charge_e": -1.83, "segregation_energy_eV": -1.1}}, {"form": "in place of Si, 4.1 Å from the plane (the tightest site)", "such_places_per_nm2": 1.7, "r²SCAN": {"site_without_the_guest": {"neighbours": "7 Si at a mean 2.67 Å and 4 Ti at a mean 2.69 Å", "Voronoi_volume_A3": 13.6}, "guest_off_that_site_A": 1.42, "guest_to_neighbours_A": {"Si": [2.0, 2.07, 2.11, 2.2], "Ti": [2.42, 2.54, 2.56, 2.84]}, "guest_Voronoi_volume_A3": 11.1, "largest_move_of_the_host_A": 0.63, "guest_Bader_charge_e": -2.03, "segregation_energy_eV": -0.95}}, {"form": "in place of Si, 1.1 Å from the plane", "such_places_per_nm2": 1.7, "r²SCAN": {"site_without_the_guest": {"neighbours": "4 Si at a mean 2.64 Å, 4 Ti at a mean 2.59 Å and 4 C at a mean 3.58 Å", "Voronoi_volume_A3": 14.7}, "guest_off_that_site_A": 0.47, "guest_to_neighbours_A": {"Si": [2.11, 2.17], "Ti": [2.32, 2.36, 2.49, 2.74]}, "guest_Voronoi_volume_A3": 13.2, "largest_move_of_the_host_A": 0.24, "guest_Bader_charge_e": -1.41, "segregation_energy_eV": -0.9}}, {"form": "in place of Si, 1.6 Å from the plane", "such_places_per_nm2": 1.7, "r²SCAN": {"site_without_the_guest": {"neighbours": "4 Si at a mean 2.66 Å, 4 Ti at a mean 2.61 Å and 2 C at a mean 3.38 Å", "Voronoi_volume_A3": 14.9}, "guest_off_that_site_A": 0.69, "guest_to_neighbours_A": {"Si": [2.09, 2.16], "Ti": [2.28, 2.43, 2.45, 2.6]}, "guest_Voronoi_volume_A3": 13.5, "largest_move_of_the_host_A": 0.12, "guest_Bader_charge_e": -1.41, "segregation_energy_eV": -0.8}}], "lowest_form": {"segregation_energy_eV": {"r²SCAN": -1.2, "PBEsol": -0.73, "RPBE": -0.93}, "agreement": "The methods agree on the sign. In r²SCAN, PBEsol and RPBE the interface binds the guest. They span 0.47 eV, or 39% of the largest."}, "cohesion": {"method": "The cell is parted between its two materials by 13 Å of vacuum, with a dipole correction, and relaxed. The change in the work of separation is the guest's energy on the faces less that in its lowest form at the interface (Rice and Wang's measure), so a positive one strengthens it and a negative one embrittles it. This is ideal brittle parting, with no plasticity, and it matters only as far as the guest gathers there. r²SCAN relaxed 6 of the potential's forms on the faces. The two materials stay joined at the cell's second interface.", "lab_check": "This sort missed its lab check, of the sign of a guest's effect on adhesion. With the guest in the lowest form that counted on either face, r²SCAN (in some cases r²SCAN+rVV10) had the right sign in 12 of 13 cases where it lowers a measured adhesion, and in 6 of 11 where it raises one (3 of 11 before we found values on oxides' faces unsound, and stopped counting them). With the guest kept on the wire's face those were 9 of 13 and 9 of 11. Most of the measurements are loose, and a bare face can be far more reactive than a real one.", "doubts": ["Some of these results are doubtful; see the notes after them."], "with_the_guest_on_the_face_of_the_wire": {"form": "in place of Si, 1.3 Å beneath the outermost plane of the face of TiSi2, though open to the vacuum", "r²SCAN": {"site_without_the_guest": {"neighbours": "4 Si at a mean 2.67 Å and 3 Ti at a mean 2.58 Å"}, "guest_off_that_site_A": 1.33, "guest_to_neighbours_A": {"Si": [2.0, 2.02, 2.04], "Ti": [2.33, 2.38, 2.58, 2.75]}, "largest_move_of_the_host_A": 0.4, "guest_Bader_charge_e": -2.16, "change_in_work_function_eV": 0.23, "segregation_energy_eV": -1.91}, "change_in_work_of_separation_eV_per_guest": {"r²SCAN": -0.71, "PBEsol": -0.78, "RPBE": -0.73}}, "with_the_guest_on_the_face_of_the_other_material": {"form": "1.0 Å beyond the outermost plane of the face of SiC, with one Si site left empty on the other face", "r²SCAN": {"site_without_the_guest": {"neighbours": "4 Si at a mean 2.67 Å and 3 Ti at a mean 2.58 Å"}, "guest_to_neighbours_A": {"C": [1.79], "Si": [1.99, 1.99, 1.99]}, "largest_move_of_the_host_A": 0.23, "guest_Bader_charge_e": -1.12, "change_in_work_function_eV": -0.02}}, "notes_on_the_results": {"doubts": ["In r²SCAN, PBEsol and RPBE, on the faces, the cell without the guest is magnetic, and the guest can change its moments."]}}, "structure": {"about": "The lowest form at the interface, relaxed in r²SCAN, in Å, from the guest outwards. The interface is normal to z.", "cell": [[7.115, 4.132, 0.0], [-7.158, 4.132, 0.0], [-0.29, -1.287, 25.18]], "atoms": "B 0.00 0.00 0.00; Si -0.98 1.67 -0.52; Si -0.14 -0.20 2.02; Ti 1.06 -1.87 0.03; Ti -2.09 -0.68 -0.01; Ti 0.31 -0.38 -2.24; C 0.17 1.53 2.72; Si 3.12 -0.22 -0.45; C 1.18 -1.45 2.60; Si -2.12 0.78 -2.37; C -1.89 -0.82 2.60; Si 0.33 2.40 -2.42; Si 2.67 2.25 -0.21; Si -1.58 -3.14 -0.23; Si 1.85 2.16 2.08; Si -1.12 2.76 2.01; Si 2.90 -0.83 2.01; Si -2.11 -1.91 -2.28; Ti 0.40 3.67 -0.22; Si 0.32 -3.10 -2.27; Si 2.78 1.03 -2.47; Si 2.62 -1.84 -2.20; Si -3.31 0.39 2.12; Si 0.80 -3.31 2.12; Si -2.21 -2.64 2.09; Si -4.18 0.69 -0.11; C 3.19 0.93 2.69; C -2.88 2.15 2.64; Si -0.86 0.24 -4.45; Si 1.54 -1.10 -4.42; Si 0.12 1.53 4.60; Si 1.15 -1.43 4.55; Si -1.91 -0.83 4.55; Ti 1.51 1.64 -4.50; Ti -4.44 -0.49 -2.32; Ti -0.84 -2.50 -4.44; C 1.48 0.34 5.20; Si -0.89 3.02 -4.45; C -1.59 0.94 5.19; Ti 5.05 -0.49 -2.27; C -0.55 -1.99 5.20; Si -3.19 -1.12 -4.47; Si 3.18 0.93 4.59; C -4.95 -0.25 2.80; Ti -3.27 1.63 -4.40; Si -2.93 2.14 4.56; Si 3.88 0.21 -4.49; Si -0.89 -3.78 4.65; C 0.44 3.30 5.25; C 2.52 -2.59 5.19; C -3.60 -1.43 5.21; Si -0.77 -1.11 -6.57; Si 1.56 0.23 -6.59; Si -4.97 -0.24 4.64; Ti -0.79 1.63 -6.58; C 6.23 0.35 2.82; C 4.53 -0.24 5.24; Si -5.69 0.25 -4.43; Ti 1.60 -2.50 -6.58; Si 1.45 0.35 7.10; Si -3.22 0.24 -6.57; Si -1.60 0.94 7.10; Si -0.57 -2.00 7.10; Si 1.62 3.05 -6.60; C -0.24 -0.24 7.75; Si 4.02 -1.12 -6.58; Si 0.41 3.30 7.12; Ti 3.95 1.63 -6.61; Si 2.49 -2.58 7.09; Si -3.63 -1.43 7.10; C 1.77 2.12 7.71; C 2.81 -0.82 7.73; C -1.29 2.69 7.74; C 0.80 -3.17 7.71; C -3.31 0.36 7.71; Si 4.52 -0.24 7.12; C -2.28 -2.58 7.72; Si 0.47 0.95 -8.71; Si 0.41 -1.79 -8.70; Ti -1.97 -0.40 -8.70; Si 6.32 0.24 -6.59; Ti 2.80 -0.43 -8.71; Si -2.02 2.31 -8.72; Ti 0.40 3.67 -8.73; Si 2.74 2.32 -8.78; Si -0.28 -0.24 9.66; Si -4.30 0.95 -8.75; Si 1.76 2.13 9.59; Si 2.79 -0.82 9.61; Si -1.31 2.74 9.66; Si -3.34 0.37 9.58; Si 0.74 -3.19 9.62; Si 5.19 0.94 -8.71; Si -2.28 -2.60 9.62; C 0.06 1.50 10.29; C 1.13 -1.42 10.29; C -1.96 -0.79 10.29; C 3.10 0.99 10.22; C -0.94 -3.76 10.15; Ti 0.42 -0.41 -10.90; Si -1.94 -1.85 -10.75; Si -1.86 1.03 -10.88; Si 0.45 2.21 -10.90; Si 0.55 -3.13 -10.74; C 4.12 -1.99 10.29; Si 2.91 0.96 -10.86; Si 2.83 -1.82 -10.84; C -5.03 -0.26 10.21; Ti -4.28 -0.44 -11.02; Ti 1.47 0.28 12.02; Ti 5.33 -0.46 -10.89; Si -1.52 -1.29 12.19; Si -0.35 2.03 12.20; Si 1.41 -2.22 12.19; Ti -3.39 0.43 12.12; Si 3.75 1.24 12.11; Si 3.86 -1.19 12.18; Ti -0.95 -3.77 12.33; Si -5.67 -0.49 12.08"}, "run_times": ["relaxations with the learned potential PET-MAD, which propose the guest's sites, 3 runs (96 to 119 atoms): 66 to 330 s each on 16 vCPUs (AMD EPYC, Intel Xeon).", "r²SCAN relaxation, 31 runs (96 to 119 atoms): 55 to 2,681 s each on 8 vCPUs (AMD EPYC, Intel Xeon).", "r²SCAN single point, with a search for lower electronic states, in the DFT code, 9 runs (96 to 119 atoms): 263 to 1,001 s each on 8 vCPUs (AMD EPYC, Intel Xeon).", "PBEsol stresses of the perfect crystal, for its lattice, in the DFT code (6 atoms): 76 s on 16 vCPUs (AMD EPYC).", "PBEsol single point, with a search for lower electronic states, in the DFT code, 4 runs (96 to 119 atoms): 195 to 558 s each on 8 vCPUs (AMD EPYC, Intel Xeon).", "RPBE stresses of the perfect crystal, for its lattice, in the DFT code (6 atoms): 59 s on 16 vCPUs (AMD EPYC).", "RPBE single point, with a search for lower electronic states, in the DFT code, 4 runs (96 to 119 atoms): 139 to 406 s each on 8 vCPUs (AMD EPYC, Intel Xeon).", "r²SCAN single point, with a search for lower electronic states, in the DFT code, 2 runs (119 atoms): 45 to 60 s each on one H200.", "r²SCAN single point, with a search for lower electronic states, in the DFT code, 3 runs (119 atoms): 489 to 682 s each on 16 vCPUs (AMD EPYC).", "r²SCAN single point, with a search for lower electronic states, in the DFT code (119 atoms): 39 s on one H100.", "PBEsol single point, with a search for lower electronic states, in the DFT code, 2 runs (119 atoms): 41 to 53 s each on one H100.", "PBEsol single point, with a search for lower electronic states, in the DFT code (119 atoms): 30 s on one H200.", "RPBE single point, with a search for lower electronic states, in the DFT code, 2 runs (119 atoms): 33 to 39 s each on one H100.", "RPBE single point, with a search for lower electronic states, in the DFT code (119 atoms): 33 s on one H200."]}